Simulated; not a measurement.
{"formula": "Y4Hf3O12", "space_group": "P-1", "property": "band gap", "method": {"name": "HSE06, without phonons or spin–orbit coupling, but for the values that name the coupling", "program": "dft"}, "notes": ["The change that spin–orbit coupling makes to the gap is from HSE06 made self-consistent with it.", "Coordinates of k are in the reciprocal axes of the conventional cell."], "caution": "The crystal's structure or ground state is in some doubt; see the notes after the results.", "values": {"band_gap_eV": 6.12, "gap_type": "indirect, but nearly direct", "valence_top_at": "zone-boundary point k = (0.5, 0, −0.5)", "conduction_bottom_at": "Γ", "least_direct_gap_eV": 6.13, "least_direct_gap_at": "Γ", "band_gap_with_spin_orbit_eV": 6.11, "least_direct_gap_with_spin_orbit_eV": 6.12}, "structure": {"cell": {"a": 6.336, "b": 6.432, "c": 12.714, "alpha": 99.26, "beta": 99.21, "gamma": 99.31}, "sites": [["Y", "2i", 0.1139, 0.1332, 0.4016], ["Y", "2i", 0.1909, 0.3888, 0.6822], ["Y", "2i", 0.2045, 0.3902, 0.1815], ["Y", "2i", 0.358, 0.6951, 0.9483], ["Hf", "2i", 0.1073, 0.1426, 0.9055], ["Hf", "2i", 0.3525, 0.6708, 0.4476], ["Hf", "2i", 0.4911, 0.9929, 0.7467], ["O", "2i", 0.0647, 0.8337, 0.9622], ["O", "2i", 0.0698, 0.4129, 0.8426], ["O", "2i", 0.0916, 0.8182, 0.4615], ["O", "2i", 0.0952, 0.4338, 0.343], ["O", "2i", 0.1796, 0.0545, 0.7165], ["O", "2i", 0.1851, 0.0328, 0.2039], ["O", "2i", 0.3132, 0.402, 0.028], ["O", "2i", 0.3287, 0.423, 0.534], ["O", "2i", 0.4223, 0.076, 0.9046], ["O", "2i", 0.4263, 0.7005, 0.2944], ["O", "2i", 0.4273, 0.6835, 0.7783], ["O", "2i", 0.476, 0.1161, 0.4106]], "relaxed_in": "r²SCAN", "starting_structure": "a guess, made by putting other elements into another crystal's structure, and relaxing or resizing it with learned potentials"}, "ground_state": {"method": "r²SCAN", "program": "dft", "energy_above_hull_meV_per_atom": 10, "band_gap_eV": 5.05, "band_gap_with_spin_orbit_eV": 5.04, "magnetic_order": "none"}, "notes_on_the_results": {"notes": ["The remaining notes are on the crystal's structure and ground state.", "The crystal lies 10 meV per atom above another structure of this formula, one from our own calculations in space group P-1 too but with its atoms arranged differently."], "on_the_method": {"known_error": "In our tests on 19 crystals other than halides to which it gave over 6 eV, HSE06 missed the measured gap, mostly an edge of absorption, by 0.65 eV on average, and was usually too narrow."}}, "run_times": {"this_property": ["HSE06 single point with band energies, 2 runs (38 atoms): 38 s (9 k-points, bands at 1 k-point) and 63 s (12 k-points, bands at 9 k-points) on 16 vCPUs (AMD EPYC).", "HSE06+SOC single point with band energies (38 atoms, 9 k-points, bands at 1 k-point): 20 min on 8 vCPUs (AMD EPYC).", "Together these used 3.1 vCPU-hours."]}}